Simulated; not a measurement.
{"formula": "TaPd3", "space_group": "I4/mmm", "property": "relaxed structure and ground state", "method": {"name": "revPBE+D3", "program": "dft", "in_general": "The crystal is relaxed with density functional theory in a plane-wave PAW code, using revPBE+D3, with spin. That is revPBE, a GGA functional, with the D3(BJ) correction for dispersion forces. DFT starts from a learned potential's guess (PET-MAD or PET-OMat) where that lies near the starting structure, and from the starting structure too where the guess goes far. A few collinear magnetic orders are tried wherever a moment survives, and the relaxation keeps the starting symmetry unless such an order lowers it. All this is at 0 K, for perfectly ordered crystals, without zero-point energy, spin–orbit coupling or a Hubbard U."}, "values": {"volume_Å3_per_atom": 14.79, "density_g_per_cm3": 14.04, "formation_energy_eV_per_atom": -0.51, "band_gap_eV": 0.0, "magnetic_order": "none"}, "structure": {"cell": {"a": 3.862, "c": 7.935}, "sites": [["Ta", "2a", 0, 0, 0], ["Pd", "2b", 0, 0, 0.5], ["Pd", "4d", 0, 0.5, 0.25]], "relaxed_in": "revPBE+D3", "starting_structure": "a measured one from the Crystallography Open Database", "before_relaxation": {"space_group": "I4/mmm", "cell": {"a": 3.88, "c": 7.978}, "sites": [["Ta", "2a", 0, 0, 0], ["Pd", "2b", 0, 0, 0.5], ["Pd", "4d", 0, 0.5, 0.25]]}}, "measured": ["Measured at an unlisted temperature: a = 3.880 Å and c = 7.978 Å (Transactions of the Metallurgical Society of AIME 227, 1028, 1963; COD 1523443). The relaxed volume is 1.5% smaller."], "notes_on_the_results": {"notes": ["Relaxed TaPd₃: space group I4/mmm, 4 atoms in the primitive cell, 14.79 Å³ per atom, 14.04 g/cm³", "Neighbours: Ta has 12 Pd (4 at 2.73 and 8 at 2.77 Å) [cuboctahedron]. Pd1 has 4 Ta at 2.73 Å and 8 Pd at 2.77 Å [cuboctahedron]. Pd2 has 8 Pd (4 at 2.73 and 4 at 2.77 Å) and 4 Ta at 2.77 Å [cuboctahedron]. The shortest Ta–Ta distance is 3.86 Å.", "Formation energy: −0.510 eV per atom, from bcc Ta (space group Im-3m) and fcc Pd (space group Fm-3m).", "Magnetism: no moments. No lower state came from starting with parallel or opposed spins.", "Band gap (revPBE+D3): none, so it is a metal. The density of states at the Fermi level, averaged over about 0.1 eV, is 0.34 per eV per atom."]}, "run_times": {"this_calculation": ["revPBE+D3 single point, 8 runs: from 4 s (4 atoms, 128 k-points, spin-polarised) to 9 s (8 atoms, 300 k-points, spin-polarised, light settings) on 4 vCPUs (AMD EPYC), summing to 42 s.", "revPBE+D3 relaxation, 2 runs (4 atoms): 5 s (600 k-points, 5 steps) and 11 s (3,456 k-points, 4 steps) on 4 vCPUs (AMD EPYC).", "revPBE+D3 single point with band energies (4 atoms, 800 k-points, bands at 301 k-points): 6 s on 4 vCPUs (AMD EPYC).", "s-dftd3, D3 dispersion energies at several volumes (4 atoms): 1 s on 4 vCPUs (AMD EPYC).", "Together these used 4.3 vCPU-minutes."]}}